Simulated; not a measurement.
{"formula": "LaAuSb", "space_group": "P3m1", "property": "optical response and colour of a metal", "method": {"name": "r²SCAN+rVV10", "program": "dft", "known_error": "In our tests on 21 metals, its reflectance near 633 nm missed the measured one by 4 percentage points in the median, but by 19 to 28 in copper, TiN and AuAl₂, and in an earlier test by 38 in VN."}, "notes": ["The spectrum is that of independent particles, without local fields or spin–orbit coupling. The free electrons' damping isn't calculated, but taken as 0.1 eV. The transitions between bands are smeared by 0.1 eV, and their lifetimes, which would smooth peaks and dips, are left out.", "A reflectance is a flat surface's at normal incidence, and the colour is that of its mirror reflection in daylight. They and ε are means over polarisations. The film is free-standing and has that mean ε, and the sunlight is AM1.5G. The sphere is far smaller than the wavelength, and a value for a range is a mean over photon energy.", "r²SCAN+rVV10 puts the filled d bands of Au too high, so any transitions from them begin too low, in a true metal by some tenths of an eV. r²SCAN+rVV10 misplaces the f levels of La, so the transitions from or to them are unreliable.", "The lowest plasmon is taken as the first energy at which ε₁ rises through zero with an ε₂ under 2, or under 5 if that zero is sharp. The strongest peak of energy loss can lie far higher."], "values": {"unscreened_plasma_energy_of_free_electrons_eV": 3.32, "least_unscreened_plasma_energy_over_polarisations_eV": 3.16, "polarisation_of_plasmon_and_onset": "along c", "lowest_plasmon_eV": 0.83, "interband_onset_eV": 0.85, "width_of_clear_window_above_plasmon_eV": 0.01, "reflectance_percent": {"450 nm": 42, "550 nm": 45, "633 nm": 47, "650 nm": 47}, "permittivity_at_633_nm": {"ε1": 5.3, "ε2": 18}, "interband_ε2": {"0.5 eV": 0.0, "0.75 eV": 0.47, "1 eV": 13, "1.25 eV": 15, "1.5 eV": 20, "2 eV": 18, "3 eV": 12, "5 eV": 9.7}, "colour_CIELAB": {"L*": 73, "a*": 2, "b*": 4, "C*": 4}, "sunlight_absorbed_by_an_opaque_piece_percent": 54, "daylight_through_a_10_nm_film_percent": 29, "width_of_hyperbolic_range_eV": 0.13, "absorption_of_a_small_sphere_in_water_um2_per_um3": {"400 to 700 nm": 14, "700 to 1350 nm": 4.1}, "mean_interband_ε2_from_800_to_2500_nm": 9.6}, "structure": {"cell": {"a": 4.582, "c": 4.42}, "sites": [["La", "1a", 0, 0, 0], ["Au", "1b", "1/3", "2/3", 0.3954], ["Sb", "1c", "2/3", "1/3", 0.5363]], "relaxed_in": "r²SCAN+rVV10", "starting_structure": "a calculated one from the Alexandria database"}, "ground_state": {"method": "r²SCAN+rVV10", "program": "dft", "energy_above_hull_meV_per_atom": 66, "magnetic_order": "none"}, "notes_on_the_results": {"notes": ["The free electrons' plasma energy is 3.32 eV (3.2 across c and 3.6 along c). The plasmon is given for light polarised along c, where the crystal conducts best. With the transitions between bands, the lowest plasmon lies at 0.83 eV, where that polarisation's ε₁ rises through zero and ε₂, with the free electrons' part, is 3.0. With such a loss a zero counts only if its width is under a fifth of its energy, and this one's width is 0.10 eV, which depends on the assumed damping. By axis, the lowest plasmons are: 0.60 eV across c and 0.83 eV along c.", "Up to 8 eV, the mean ε₂ of the transitions between bands has a local peak of 23 at 1.7 eV. For light polarised along c, the ε₂ of the transitions between bands first reaches 1 at 0.85 eV. It stays under 1 from the plasmon up to 0.85 eV, which is a clear window of 0.01 eV, less than the transitions are smeared by.", "At 633 nm, by axis, ε is 5.8 + 22i across c and 4.3 + 10i along c. Depending on the polarisation, it reflects 52% across c and 37% along c, a contrast of 15 points.", "Between 0.5 and 5 eV, a small sphere of it in water absorbs with its most prominent peak at 0.78 eV, where its cross-section for each volume is 9.8 μm² per μm³ and ε is −3.6 + 3.0i for the polarisation that absorbs most. By 5 eV that cross-section has risen further, to 51. The sphere's plasmon needs ε₁ near −3.5 and a small ε₂.", "From 0.65 eV to 0.78 eV the crystal is hyperbolic: ε₁ is negative for one polarisation and positive for another, and in both larger in size than ε₂. The loss matters least at 0.69 eV, where ε is 8.1 + 3.1i across c and −11 + 3.9i along c. Its lower end is set by the positive ε₁, and just beyond it ε is 3.5 + 3.7i across c. Its upper end is set by the negative ε₁, and just beyond it ε is −2.9 + 2.9i along c.", "The remaining notes are on the crystal's structure and ground state.", "Another structure of this formula, a measured one (COD 4123309) in space group P6_3/mmc, lies 62 meV per atom below the crystal."]}, "run_times": {"this_property": ["r²SCAN+rVV10 single point with independent-particle optics (3 atoms, 900 k-points, 450-point k-mesh for the optics, 58 bands, k·p interpolation between the k-points): 45 s on 4 vCPUs (Intel Xeon)."]}}